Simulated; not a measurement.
{"formula": "Cs2RbSnF6", "space_group": "R-3m", "property": "Mössbauer parameters", "of": {"nucleus": "119Sn"}, "method": {"name": "r²SCAN", "program": "dft", "known_error": "In our tests its isomer shifts missed 27 measured ones by 0.12 mm/s on average, and its splittings were typically a quarter off, and too large for tin(II)."}, "notes": ["The parameters are for atoms at rest. Velocities are for the γ ray of 23.87 keV. The splitting has the sign of eQVzz, for the excited level's tabulated quadrupole moment Q of −132 mb (Stone, IAEA, INDC(NDS)-0833, 2021). A site's number counts its element's sites in the structure's order.", "The isomer shift is against CaSnO₃ or SnO₂, from the density at the nucleus by a straight line that is fitted to the measured shifts of 27 sites. How well it ranks similar crystals hasn't been tested.", "Spin–orbit coupling is left out, which can move the gradients at and beside Sn. In our tests it moved some heavy elements' by next to nothing, and Bi's in Bi₂Se₃ by over half.", "The remaining notes are on the crystal's structure and ground state.", "The gap of a halide in r²SCAN is typically 25 to 35% too narrow, by our tests."], "values": {"sites": {"Sn1": {"isomer_shift_mm_per_s": -0.28, "quadrupole_splitting_mm_per_s": 0.05, "Vzz_1e21_V_per_m2": -0.6, "asymmetry": 0, "Vzz_axis": "along c"}, "Sn2": {"isomer_shift_mm_per_s": 4.46, "quadrupole_splitting_mm_per_s": 0.06, "Vzz_1e21_V_per_m2": -0.72, "asymmetry": 0, "Vzz_axis": "along c"}}, "mean_isomer_shift_mm_per_s": 2.09}, "structure": {"cell": {"a": 6.829, "c": 34.97}, "sites": [["Cs", "6c", 0, 0, 0.1414], ["Cs", "6c", 0, 0, 0.2656], ["Rb", "6c", 0, 0, 0.4028], ["Sn", "3a", 0, 0, 0], ["Sn", "3b", 0, 0, 0.5], ["F", "18h", 0.1356, 0.8644, 0.0328], ["F", "18h", 0.1627, 0.8373, 0.4595]], "relaxed_in": "r²SCAN", "starting_structure": "a calculated one from the Alexandria database"}, "ground_state": {"method": "r²SCAN", "program": "dft", "energy_above_hull_meV_per_atom": 69, "magnetic_order": "none"}, "notes_on_the_results": {"notes": ["By Löwdin's projections, Sn1's valence shell holds 0.71 s and 1.22 p electrons, of which the p orbital along the axis of Vzz holds 0.41 electrons, and the two across it 0.41 each on average; Sn2's valence shell holds 1.79 s and 1.03 p electrons, of which the p orbital along the axis of Vzz holds 0.36 electrons, and the two across it 0.33 each on average. These counts move charge from anions to cations, so they compare only between sites with like neighbours, and to about 0.03 electron. In our tests an imbalance of under 0.2 electron followed the gradient poorly. In a few test crystals an s electron was worth about +3.6 mm/s of shift, and a p electron −0.4."]}, "run_times": {"this_property": ["r²SCAN single point with electric field gradients (20 atoms, 108 k-points): 37 s on 4 vCPUs (Intel Xeon).", "r²SCAN single point (20 atoms, 108 k-points): 47 s on 4 vCPUs (Intel Xeon).", "Together these used 5.6 vCPU-minutes."]}}